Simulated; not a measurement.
{"formula": "ScAgZn4", "space_group": "P6/mmm", "property": "orbital make-up of the electronic states", "method": {"name": "r²SCAN, with Löwdin's projections of the states", "program": "our DFT code", "known_error": "In our tests on 61 crystals, our DFT code and VASP agreed within 0.05 eV on a centre and 1 point on a share nine times in ten, but another choice of orbitals often changes a share by 10 to 60% of itself, and typically moves a centre by 0.1 eV, or by 0.3 for an early metal's d and 0.7 for a metal's p."}, "notes": ["Our DFT code projects the states on free atoms' orbitals, made orthogonal by Löwdin's method, and our own script averages over energy, so counts and shares are approximate.", "A shell's centre is the mean energy of the middle 80% of its filled states, over all its element's atoms, and its marks are the means around their 10% and 90% points. Its count includes its share of the bonds, so a formally empty shell has one too.", "In our tests against measurement (in arXiv:1505.05245 and arXiv:2007.11150), r²SCAN put the d states of Zn and Cd 1.6 to 3.2 eV too high.", "Energies are from the Fermi level, and states are counted down to −12 eV, or −17 for Sc 3d and Zn 3d. A shell may have gaps between its marks, so its centre is a mean and needn't be a level. Weight in a distant band can pull a mark far out, and the centre too.", "Densities of states are of both spins, and are converged to about 5%, except beside narrow peaks and in dips. Those at the Fermi level are averaged over about 0.1 eV, so beside a steep edge they take in its tail.", "The d shell of Sc is wide enough to take in part of the neighbours' states, so its weight in the filled states and at the Fermi level can be too high."], "caution": "Some of these results are doubtful; see the notes after them.", "structure": {"cell": {"a": 4.338, "c": 5.909}, "sites": [["Sc", "1a", 0, 0, 0], ["Ag", "1b", 0, 0, 0.5], ["Zn", "4h", "1/3", "2/3", 0.2565]], "relaxed_in": "r²SCAN", "starting_structure": "a calculated one from the Alexandria database"}, "values": {"filled_shells": {"Sc 3d": {"electrons_per_atom": 2.4, "centre_eV": -1.75, "lower_mark_eV": -5.9, "upper_mark_eV": -0.2}, "Ag 4d": {"electrons_per_atom": 9.8, "centre_eV": -5.22, "lower_mark_eV": -6.3, "upper_mark_eV": -4.2}, "Zn 3d": {"electrons_per_atom": 10.0, "centre_eV": -7.57, "lower_mark_eV": -8.1, "upper_mark_eV": -7.0}}, "states_at_the_fermi_level_per_eV_per_atom": 0.4, "mean_states_per_eV_per_atom_in_ranges_from_the_fermi_level": {"−1.5 to 0 eV": 0.39, "−0.3 to 0 eV": 0.44, "0 to 0.3 eV": 0.29, "0 to 1.5 eV": 0.37}, "shares_at_the_fermi_level_percent": {"Sc 3d": 52, "Ag 4d": 2, "Zn 3d": 2, "the rest": 45}, "states_at_the_fermi_level_per_eV_per_atom_of_its_element": {"Sc 3d": 1.23, "Ag 4d": 0.052, "Zn 3d": 0.009}}, "ground_state": {"method": "r²SCAN", "program": "our DFT code", "energy_above_hull_meV_per_atom": 23, "magnetic_order": "none"}, "notes_on_the_results": {"notes": ["Within 1.5 eV of the Fermi level the density of states, per eV and atom and averaged over about 0.1 eV, is highest (0.46) at +0.60 eV. Within 1.5 eV of the Fermi level it is lowest (0.27) at +0.15 eV.", "The rest of the states lies in shells that aren't named, such as most elements' outer s, or in no orbital, as between the atoms. At the Fermi level it is so large that the named shells are a poor description. Most metals' empty p shells aren't projected on, so their neighbours' counts and shares take in part of that weight."]}, "run_times": {"this_property": ["Our DFT code, r²SCAN single point with density of states (6 atoms, 600 k-points, 3,564-point k-mesh for the density of states): 24 s on 4 vCPUs (AMD EPYC)."]}}